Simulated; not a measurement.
{"formula": "Mn2RuIr6", "space_group": "P-1", "property": "Mössbauer parameters", "of": {"nucleus": "99Ru"}, "method": {"name": "r²SCAN", "program": "dft", "known_error": "In our tests its isomer shifts missed 11 measured ones by 0.06 mm/s on average, of a range of 1.9."}, "notes": ["The parameters are for atoms at rest. Velocities are for the γ ray of 89.4 keV. The coupling is eQVzz, for the excited level's tabulated quadrupole moment Q of +231 mb (Stone, IAEA, INDC(NDS)-0833, 2021).", "The hyperfine field rests on the calculated magnetic order, leaves out its orbital and dipolar parts, which can be as large, and isn't given as a value. In our tests on two oxides, with parallel spins, it was 0.9 and 2.9 times the measured one.", "The isomer shift is against Ru metal, from the density at the nucleus by a straight line that is fitted to the measured shifts of 11 sites. Four of those are complex ions, which we calculated in salts of our own choice. We haven't compared this nucleus's calculated couplings with measured ones.", "Spin–orbit coupling is left out, which can move the gradients at and beside Ir. In our tests it moved some heavy elements' by next to nothing, and Bi's in Bi₂Se₃ by over half.", "The gradients are those of the magnetic state, whose order, uneven filling of the orbitals or slight distortion can give a site a gradient or an asymmetry that the structure's symmetry forbids.", "The remaining notes are on the crystal's structure and ground state.", "r²SCAN can give a metal moments that are too large, or that the real one lacks, and can choose the wrong order."], "structure": {"cell": {"a": 4.686, "b": 4.685, "c": 6.754, "alpha": 83.44, "beta": 76.39, "gamma": 60.29}, "sites": [["Mn", "2i", 0.4395, 0.6748, 0.6666], ["Ru", "1a", 0, 0, 0], ["Ir", "2i", 0.1132, 0.3366, 0.6671], ["Ir", "2i", 0.2242, 1.0013, 0.335], ["Ir", "2i", 0.3347, 0.3336, 0.9965]], "relaxed_in": "r²SCAN", "starting_structure": "a calculated one from the Alexandria database"}, "values": {"sites": {"Ru": {"isomer_shift_mm_per_s": -0.17, "quadrupole_coupling_mm_per_s": -0.28, "Vzz_1e21_V_per_m2": -3.58, "asymmetry": 0.32, "Vzz_axis": "at 84° to its shortest bond (to Mn)", "contact_hyperfine_field_T": null}}}, "ground_state": {"method": "r²SCAN", "program": "dft", "energy_above_hull_meV_per_atom": 84, "magnetic_order": "antiferromagnetic"}, "notes_on_the_results": {"notes": ["At Ru the calculation gives a contact hyperfine field of size 8.0 T.", "By Löwdin's projections, Ru's d orbitals hold 7.27 electrons, and dxy + dx²−y² − (dxz + dyz)/2 − dz² is 0.00, with z along the axis of Vzz. These counts move charge from anions to cations, so they compare only between sites with like neighbours, and to about 0.03 electron. A positive imbalance makes Vzz more positive, but uneven p orbitals, which aren't counted, often outweigh it."]}, "run_times": {"this_property": ["r²SCAN single point with electric field gradients, 2 runs (18 atoms, spin-polarised): 4.2 min (768 k-points) and 5.0 min (378 k-points) on 16 vCPUs (Intel Xeon).", "r²SCAN single point (18 atoms, 480 k-points, spin-polarised): 4.5 min on 16 vCPUs (Intel Xeon).", "Together these used 3.7 vCPU-hours."]}}